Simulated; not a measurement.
{"formula": "SmGaSb2", "space_group": "C222_1", "property": "phonon-limited electrical resistivity", "method": {"name": "Harmonic phonons and their coupling to the electrons by linear response in r²SCAN, without spin–orbit coupling, and then the Boltzmann equation, whose result our own script scales to the converged plasma energy", "program": "our DFT code", "known_error": "In our tests it gave 0.35 to 1.6 times the measured resistivities of 37 compounds, and typically 0.85 times, but no crystal in those tests has 4f moments."}, "notes": ["The mesh of phonons stands for a supercell 13 Å wide. The electrons' smearing of 0.4 eV, with which the phonons were calculated, can hide a weak charge-density wave. For the sums over the Fermi surface, the phonons and their coupling were interpolated onto a much denser mesh.", "The resistivity that is given without an axis is the inverse of the conductivity's mean over directions, the mean free path is a mean too, and the plasma energy a root mean square.", "The 4f moments of Sm, which would scatter the carriers too, are left out.", "In our tests on 20 superconductors, λ in r²SCAN was typically 1.5 times the value inferred from experiment.", "The remaining notes are on the crystal's structure and ground state.", "Sm is calculated as trivalent, with its 4f electrons held in the core, so their moment and levels are left out. Its PAW file is pslibrary's, regenerated with an added f projector that was set by agreement with VASP.", "The ground state's values with spin–orbit coupling are our DFT code's without it, plus the changes that VASP finds in r²SCAN, since our DFT code can't add it with our PAW files that hold 4f electrons in the core."], "caution": "Some of these results are doubtful; see the notes after them.", "values": {"resistivity_300K_microohm_cm": 41, "resistivity_by_axis_300K_microohm_cm": {"a": 28, "b": 270, "c": 29}, "resistivity_rise_300K_percent_per_K": 0.35, "resistivity_77K_microohm_cm": 8.0, "resistivity_of_8nm_wire_along_best_of_three_axes_300K_microohm_cm": 61, "current_weighted_mean_free_path_300K_nm": 10, "drude_lifetime_300K_fs": 11, "electronic_thermal_conductivity_by_wiedemann_franz_300K_W_per_m_K": 18, "plasma_energy_eV": 3.3, "plasma_energy_by_axis_eV": {"a": 4.0, "b": 1.1, "c": 4.0}, "root_mean_square_fermi_speed_1e6_m_per_s": 0.77, "states_of_both_spins_at_fermi_level_per_eV_per_atom": 0.19, "electron_phonon_coupling_lambda": 0.28, "transport_electron_phonon_coupling": 0.39, "phonon_energy_below_which_half_of_the_transport_coupling_lies_meV": 12, "phonon_energy_below_which_half_of_the_resistivity_at_77K_lies_meV": 12}, "structure": {"cell": {"a": 4.28, "b": 22.235, "c": 4.34}, "sites": [["Sm", "4b", 0, 0.1373, 0.25], ["Ga", "4a", 0.1522, 0, 0], ["Sb", "4b", 0, 0.4094, 0.25], ["Sb", "4b", 0, 0.7505, 0.25]], "relaxed_in": "r²SCAN+rVV10", "starting_structure": "a measured one from the Crystallography Open Database"}, "ground_state": {"method": "r²SCAN+rVV10", "program": "our DFT code", "energy_above_hull_meV_per_atom": 55, "magnetic_order_without_4f_moments": "none"}, "notes_on_the_results": {"notes": ["The values aren't for the structure given, but for the one to which it relaxes again in r²SCAN without dispersion forces, where its volume is 1.5% larger.", "The density of states is averaged over much less than 0.1 eV, and a mean over that range differs from it.", "In μΩ cm, the resistivity is 1207 times the transport coupling, λ_tr, over the square of the plasma energy in eV, times 0.98 for how fully 300 K excites the phonons, and times 0.99 for the rest: the current favours the states that scatter least, and the bands change within kT of the Fermi level. The rise with temperature and the value at 77 K are by Ziman's formula, which at 77 K lay 10 to 80% above the full Boltzmann equation in our tests.", "The wire is a square one along a, the best of three directions at right angles, whose walls scatter every electron diffusely. Wires in other directions may differ: in our two tests on cubic metals, they gave up to 7% more in NiAl, and about twice as much in ReO₃.", "The mean free path isn't scaled to the converged plasma energy, and its convergence with the mesh for the Fermi surface wasn't checked. With an eighth of the points on the mesh for the Fermi surface, the resistivity comes out 4% lower, and changes by up to 5% along single directions, and the wire's differs by 2%. That is usually mostly the coarser mesh's own error, and no error bar. The full mesh's density of states is within 3% of the converged one. The phonons' own mesh wasn't refined. The phonons were calculated directly at none of the wavevectors that would double the primitive cell, so an instability there could be missed."]}, "run_times": {"this_property": ["Our DFT code, r²SCAN single point, 2 runs (8 atoms): 10 s (60 k-points) and 32 s (480 k-points) on 4 vCPUs (AMD EPYC).", "Our DFT code, r²SCAN relaxation, 2 runs (8 atoms): 10 s (243 k-points, 5 steps) and 15 s (480 k-points, 4 steps) on 16 vCPUs (AMD EPYC).", "Our DFT code, r²SCAN DFPT electron–phonon coupling with its ground state, Boltzmann resistivity and Eliashberg equations (8 atoms, 243 k-points, 9-point q-mesh, 4,608-point fine k- and q-mesh): 92 min on 60 vCPUs (Intel Xeon).", "Together these used 92 vCPU-hours."]}}